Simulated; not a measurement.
{"formula": "Y2B6O10(OH)4·H2O", "space_group": "C2/c", "property": "relaxed structure and formation energy", "method": {"name": "r²SCAN+rVV10", "program": "dft", "known_error": "On layered crystals in our tests, it missed measured formation enthalpies by 0.08 eV per atom and volumes by 1.9% on average. Its competing phases and elements may have used any of our builds. Put on one zero, their energies agreed within 0.13 meV per atom in nine of ten, but about one magnetic run in fifty ended in another state."}, "notes": ["A learned potential took the relaxation's first steps, and DFT finished it. No distortion of lower symmetry was looked for, except any that an order of spins or orbitals brings, so the crystal may be unstable against one.", "The hull is built from a list of measured and predicted phases of these elements, in the same method. Most of those were relaxed by a learned potential and then loosely by DFT, which in a few left the potential's cell as it was.", "In our tests the cohesive energies of 22 transition metals missed by 0.4 eV per atom on average, and a compound carries its elements' errors in proportion.", "The formation energy leaves out zero-point energy, which matters with so much hydrogen.", "A label such as H1 counts that element's sites, in the structure's order.", "Our list of phases has no other structure of this formula, so none was compared.", "The gap in r²SCAN+rVV10 is typically 20 to 30% too narrow, by our tests."], "structure": {"cell": {"a": 21.444, "b": 4.315, "c": 11.662, "beta": 108.33}, "sites": [["Y", "8f", 0.2044, 0.0709, 0.3307], ["H", "8f", 0.0055, 0.0866, 0.1886], ["H", "8f", 0.014, 0.3401, 0.9288], ["H", "8f", 0.0759, 0.3692, 0.2968], ["B", "8f", 0.0796, 0.2469, 0.5834], ["B", "8f", 0.1393, 0.4808, 0.9583], ["B", "8f", 0.1837, 0.0241, 0.5748], ["O", "4e", 0, 0.2323, 0.25], ["O", "8f", 0.0237, 0.2063, 0.6133], ["O", "8f", 0.0824, 0.4651, 0.5005], ["O", "8f", 0.1232, 0.4241, 0.3305], ["O", "8f", 0.1326, 0.058, 0.638], ["O", "8f", 0.1594, 0.1609, 0.9659], ["O", "8f", 0.1957, 0.3336, 0.5307], ["O", "8f", 0.2436, 0.0775, 0.1647]], "relaxed_in": "r²SCAN+rVV10", "before_relaxation": {"source": "a guess, made by putting other elements into another crystal's structure, and relaxing or resizing it with learned potentials", "space_group": "C2/c", "cell": {"a": 21.427, "b": 4.309, "c": 11.907, "beta": 108.21}, "sites": [["Y", "8f", 0.2039, 0.0637, 0.3299], ["H", "8f", 0.0069, 0.0852, 0.1909], ["H", "8f", 0.0138, 0.338, 0.9305], ["H", "8f", 0.0773, 0.3703, 0.3034], ["B", "8f", 0.08, 0.2468, 0.583], ["B", "8f", 0.1409, 0.4805, 0.9625], ["B", "8f", 0.1848, 0.025, 0.5766], ["O", "4e", 0, 0.2297, 0.25], ["O", "8f", 0.0238, 0.2061, 0.6115], ["O", "8f", 0.0832, 0.4658, 0.5023], ["O", "8f", 0.1245, 0.4228, 0.3368], ["O", "8f", 0.1328, 0.0577, 0.6375], ["O", "8f", 0.1614, 0.1604, 0.9696], ["O", "8f", 0.1969, 0.3354, 0.5344], ["O", "8f", 0.2441, 0.0741, 0.1666]]}}, "values": {"formation_energy_eV_per_atom": -2.439, "energy_above_hull_meV_per_atom": 0, "cohesive_energy_eV_per_atom": 6.0, "band_gap_eV": 6.5, "gap_is_direct": false, "least_direct_gap_eV": 6.54, "density_g_per_cm3": 3.17, "volume_Å3_per_atom": 8.83, "magnetic_order": "none", "dimensions_of_bonding": 2, "is_polar": false, "nearest_neighbours_Å": {"H–O": 0.99, "B–O": 1.36, "Y–O": 2.28}, "neighbours": {"Y": "8 O at 2.28 to 2.65 Å [1 more O at 3.29 Å]", "H1, H2 and H3": "1 O at 0.99 Å, facing 1 O at 1.65 to 1.67 Å (O–H···O 167 to 174°)", "B1": "3 O (2 at 1.36 and 1 at 1.38 Å)", "B2 and B3": "4 O at 1.44 to 1.51 Å", "O1": "2 H at 0.99 Å (101° apart)", "O2": "1 H at 0.99 Å and 1 B at 1.36 Å", "O3": "2 B at 1.36 and 1.47 Å (125° apart)", "O4": "1 H at 0.99 Å, 1 B at 1.48 Å and 1 Y at 2.31 Å", "O5 and O6": "2 B at 1.38 to 1.51 Å (117 to 127° apart) and 1 Y at 2.32 to 2.36 Å", "O7": "2 B at 1.48 Å (119° apart) and 2 Y at 2.28 and 2.65 Å", "O8": "1 B at 1.45 Å and 3 Y (1 at 2.34, 1 at 2.40 and 1 at 2.45 Å)"}, "shortest_distances_of_other_pairs_Å": {"Y–B": 2.89, "Y–Y": 3.79}, "lowest_mixture_of_other_formulas": [{"formula": "YB6O9(OH)3", "space_group": "R3c", "share_of_atoms": 0.607, "formation_energy_eV_per_atom": -2.511, "structure_is_from": "the Materials Project"}, {"formula": "YBO3", "space_group": "Cmcm", "share_of_atoms": 0.207, "formation_energy_eV_per_atom": -3.428, "structure_is_from": "the Materials Project"}, {"formula": "H2O", "space_group": "R-3", "share_of_atoms": 0.186, "formation_energy_eV_per_atom": -1.067, "structure_is_from": "the Materials Project"}], "energy_above_that_mixture_meV_per_atom": -7}, "notes_on_the_results": {"notes": ["Through its 8 O, Y shares edges with 3 Y and 4 B, and corners with 2 Y and 4 B. Through its 3 O, B1 shares corners with 1 Y and 2 B (B–O–B 117 to 125°). Through its 4 O, B2 shares an edge with 1 Y, and corners with 2 Y and 3 B (B–O–B 119 to 127°). Through its 4 O, B3 shares edges with 3 Y, and corners with 1 Y and 3 B (B–O–B 117 to 127°).", "The strongest bonds, judged by their lengths, form layers and separate H₂O groups, and the shortest contact between those is H–O at 1.65 Å. Between atoms other than H it is O–O at 2.63 Å.", "The formation energy is relative to hcp Y (ferromagnetic in r²SCAN+rVV10, unlike the real metal; the moments lower that metal by about 40 meV per Y atom), H₂ molecules, α-rhombohedral B and O₂ molecules.", "The relaxed crystal is itself among the listed phases, one built by analogy with a form of Nd₂H₆B₆O₁₅.", "No moments survive from a start with parallel spins.", "The band gap is indirect, from Γ to a point near k = (1, 0.18, 0). The least direct gap lies at the zone-boundary point k = (1, 0, 0). Here k is in the reciprocal axes of the conventional cell."]}, "run_times": {"relaxation_and_ground_state": ["The learned potential PET-MAD, first guess at the structure, which DFT may not use (58 atoms): 27 s on 4 vCPUs (AMD EPYC).", "r²SCAN+rVV10 single point (58 atoms, 24 k-points, spin-polarised): 10 s on 16 vCPUs (AMD EPYC).", "r²SCAN+rVV10 relaxation, 2 runs (58 atoms): 11 s (24 k-points, 8 steps) and 18 s (90 k-points, 2 steps) on 16 vCPUs (AMD EPYC).", "r²SCAN+rVV10 single point with band energies, 2 runs (58 atoms, 24 k-points): 7 s (bands at 18 k-points) and 11 s (bands at 63 k-points) on 16 vCPUs (AMD EPYC).", "Together these used 17 vCPU-minutes."]}}